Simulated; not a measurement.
{"formula": "Ti2GaN", "space_group": "R-3m", "property": "relaxed structure and formation energy", "method": {"name": "r²SCAN", "program": "dft", "known_error": "On compounds other than oxides and halides in our tests, it missed measured formation enthalpies by 0.06 eV per atom and volumes by 1.6% on average. Its competing phases and elements may have used any of our builds. Put on one zero, their energies agreed within 0.13 meV per atom in nine of ten, but about one magnetic run in fifty ended in another state."}, "notes": ["A learned potential took the relaxation's first steps, and DFT finished it. No distortion of lower symmetry was looked for, except any that an order of spins or orbitals brings, so the crystal may be unstable against one.", "The hull is built from a list of measured and predicted phases of these elements, in the same method. Most of those were relaxed by a learned potential and then loosely by DFT, which in a few left the potential's cell as it was.", "In our tests the cohesive energies of 22 transition metals missed by 0.4 eV per atom on average, and a compound carries its elements' errors in proportion.", "The states at the Fermi level are averaged over about 0.1 eV.", "The formation energy is relative to ω-Ti (lower in r²SCAN than its usual form), α-Ga and N₂ molecules."], "values": {"formation_energy_eV_per_atom": -1.274, "energy_above_hull_meV_per_atom": 51, "cohesive_energy_eV_per_atom": 5.52, "band_gap_eV": 0.0, "states_at_fermi_level_per_eV_per_atom": 0.41, "unenhanced_sommerfeld_coefficient_mJ_per_K2_per_mol_of_atoms": 0.97, "density_g_per_cm3": 5.77, "volume_Å3_per_atom": 12.92, "magnetic_order": "none", "dimensions_of_bonding": 3, "is_polar": false, "nearest_neighbours_Å": {"Ti–N": 2.08, "Ti–Ga": 2.78}, "neighbours": {"Ti": "3 N at 2.08 Å, 3 Ga at 2.78 Å and 9 Ti (3 at 2.89 and 6 at 2.99 Å)", "Ga": "6 Ti at 2.78 Å and 6 Ga at 2.99 Å [cuboctahedron]", "N": "6 Ti at 2.08 Å [NTi₆ octahedron]"}, "lowest_mixture_of_other_formulas": [{"formula": "GaTi4N3", "space_group": "P6_3/mmc", "share_of_atoms": 0.5, "formation_energy_eV_per_atom": -1.653, "structure_is_by_analogy": true}, {"formula": "Ti3GaN", "space_group": "Cmcm", "share_of_atoms": 0.312, "formation_energy_eV_per_atom": -1.175, "structure_is_from": "OQMD"}, {"formula": "TiGa2", "space_group": "I4_1/amd", "share_of_atoms": 0.188, "formation_energy_eV_per_atom": -0.483, "structure_is_from": "the Materials Project"}], "energy_above_that_mixture_meV_per_atom": 10}, "measured": ["Measured on Ti2GaN (hexagonal, P63/mmc): density 5.75 g/cm³ (from lattice parameters).", "Measured on Ti2GaN (hexagonal, P63/mmc): density 5.73 g/cm³ (calculated from lattice parameters).", "Measured on Ti2GaN (P63/mmc): density 5.75 g/cm³ (theoretical density from lattice parameters)."], "structure": {"cell": {"a": 2.992, "c": 20.005}, "sites": [["Ti", "6c", 0, 0, 0.2245], ["Ga", "3a", 0, 0, 0], ["N", "3b", 0, 0, 0.5]], "relaxed_in": "r²SCAN", "before_relaxation": {"source": "a calculated one from the Alexandria database", "space_group": "R-3m", "cell": {"a": 3.011, "c": 20.144}, "sites": [["Ti", "6c", 0, 0, 0.2241], ["Ga", "3a", 0, 0, 0], ["N", "3b", 0, 0, 0.5]]}}, "notes_on_the_results": {"notes": ["Through its 3 N, Ti shares edges with 3 Ti, and corners with 9 Ti (Ti–N–Ti 92 to 180°). That count leaves out Ga.", "The crystal lies 51 meV per atom above another structure of this formula, one from the Materials Project in space group P6_3/mmc. That structure has a formation energy of −1.325 eV per atom and 12.9 Å³ per atom, and is listed with 8 atoms in its primitive cell. On its own mesh of k-points, that structure's gap is zero in r²SCAN. The Materials Project or the COD lists a sample in that space group.", "No lower state came from starting with parallel spins."]}, "run_times": {"relaxation_and_ground_state": ["The learned potential PET-MAD, first guess at the structure, which DFT may not use (4 atoms): 12 s on 4 vCPUs (AMD EPYC).", "r²SCAN single point, 4 runs (4 atoms): from 4 s (722 k-points, light settings) to 8 s (722 k-points, spin-polarised, light settings) on 4 vCPUs (AMD EPYC), summing to 25 s.", "r²SCAN relaxation (4 atoms, 800 k-points, 5 steps): 9 s on 4 vCPUs (AMD EPYC).", "r²SCAN relaxation (4 atoms, 5,324 k-points, 6 steps): 17 s on 16 vCPUs (AMD EPYC).", "r²SCAN single point with band energies (4 atoms, 1,024 k-points, bands at 438 k-points): 10 s on 4 vCPUs (AMD EPYC).", "Together these used 8.3 vCPU-minutes."]}}